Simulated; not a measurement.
{"formula": "Ba3B2N4", "space_group": "P2_12_12_1", "property": "phonon spectrum", "method": {"name": "harmonic phonons by finite displacements in r²SCAN", "program": "The DFT code for the forces and phonopy 4.13 for the dynamical matrices, with our own scripts for the force constants, their interpolation and the sums", "known_error": "In our tests of r²SCAN on insulators without moments, the highest optical frequency at Γ, without any longitudinal shift, was typically 1.3% from the measured one (91 crystals) and the entropy at 298 K 1.2% (62), with nine in ten within about 6 and 4%, but one soft polar mode was 30% too low. Those tests had phonopy's usual interpolation, and not this one, which hasn't been tested against measurement. It's least sure for the softest sound waves, which it can make too stiff or too soft, and so for the displacements, above all in layers, chains or molecules."}, "notes": ["The force constants are from frozen waves at 8 distinct wavevectors, on a superlattice that is at least 8 Å across.", "The LO–TO splitting is from Born charges and ε∞ found by perturbation theory with r²SCAN.", "The optical frequencies at Γ are without the shift of the longitudinal modes.", "On a superlattice under 10 Å across the displacements may be off by 5% or more, since it has few of the long waves on which they rest.", "The sums over the modes are given whether or not the crystal survives to each temperature, and leave out anharmonicity and thermal expansion.", "An instability between the calculated wavevectors could be missed, as could a weak one to a uniform strain.", "The Debye temperature is that of a Debye spectrum with the same mean frequency, and can lie far from the usual one, which rests on the sound waves.", "Wavevectors q are in the reciprocal axes of the conventional cell.", "The remaining notes are on the crystal's structure and ground state.", "The gap in r²SCAN is typically 20 to 30% too narrow, by our tests."], "values": {"has_imaginary_modes": false, "highest_frequency_cm-1": 1749, "optical_frequencies_at_gamma_cm-1": [30, 37, 44, 45, 47, 51, 52, 55, 62, 64, 65, 67, 70, 71, 73, 75, 76, 79, 80, 86, 90, 92, 94, 94, 95, 100, 104, 108, 109, 116, 123, 128, 131, 136, 138, 141, 146, 157, 159, 159, 167, 168, 170, 173, 177, 181, 182, 183, 186, 191, 197, 197, 200, 206, 208, 210, 211, 218, 229, 232, 239, 252, 262, 262, 262, 271, 274, 293, 294, 314, 323, 325, 340, 601, 601, 601, 603, 619, 620, 620, 622, 623, 623, 623, 624, 636, 636, 638, 639, 1050, 1050, 1052, 1053, 1054, 1054, 1054, 1056, 1681, 1682, 1695, 1698, 1699, 1712, 1731, 1742], "highest_longitudinal_frequency_at_gamma_cm-1": 1749, "frequencies_at_zone_boundary_cm-1": {"q = (0, 0, 1/2)": [19, 19, 29, 29, 37, 37, 50, 50, 53, 53, 58, 58, 62, 62, 67, 67, 71, 71, 75, 75, 78, 78, 83, 83, 87, 87, 99, 99, 104, 104, 112, 112, 123, 123, 130, 130, 137, 137, 143, 143, 157, 157, 165, 165, 172, 172, 179, 179, 182, 182, 186, 186, 197, 197, 200, 200, 210, 210, 213, 213, 224, 224, 244, 244, 262, 262, 270, 270, 275, 275, 306, 306, 322, 322, 342, 342, 601, 601, 603, 603, 620, 620, 622, 622, 623, 623, 624, 624, 636, 636, 639, 639, 1050, 1050, 1052, 1052, 1054, 1054, 1056, 1056, 1682, 1682, 1696, 1696, 1706, 1706, 1738, 1738], "q = (0, 1/2, 0)": [27, 27, 32, 32, 48, 48, 49, 49, 52, 52, 57, 57, 64, 64, 69, 69, 72, 72, 73, 73, 77, 77, 83, 83, 90, 90, 97, 97, 104, 104, 106, 106, 112, 112, 132, 132, 139, 139, 146, 146, 159, 159, 162, 162, 167, 167, 180, 180, 183, 183, 188, 188, 190, 190, 202, 202, 208, 208, 220, 220, 226, 226, 240, 240, 256, 256, 268, 268, 292, 292, 307, 307, 317, 317, 328, 328, 601, 601, 602, 602, 620, 620, 621, 621, 623, 623, 624, 624, 637, 637, 638, 638, 1051, 1051, 1052, 1052, 1054, 1054, 1056, 1056, 1691, 1691, 1698, 1698, 1720, 1720, 1747, 1747], "q = (0, 1/2, 1/2)": [33, 33, 39, 39, 42, 42, 44, 44, 59, 59, 61, 61, 64, 64, 65, 65, 71, 71, 74, 74, 78, 78, 82, 82, 87, 87, 89, 89, 105, 105, 106, 106, 124, 124, 129, 129, 140, 140, 144, 144, 159, 159, 159, 159, 174, 174, 176, 176, 185, 185, 188, 188, 192, 192, 201, 201, 209, 209, 217, 217, 231, 231, 235, 235, 260, 260, 267, 267, 295, 295, 302, 302, 323, 323, 324, 324, 601, 601, 602, 602, 620, 620, 620, 620, 623, 623, 623, 623, 637, 637, 638, 638, 1051, 1051, 1052, 1052, 1054, 1054, 1055, 1055, 1691, 1691, 1697, 1697, 1725, 1725, 1736, 1736], "q = (1/2, 0, 0)": [56, 56, 61, 61, 64, 64, 68, 68, 72, 72, 74, 74, 75, 75, 78, 78, 82, 82, 87, 87, 89, 89, 94, 94, 102, 102, 104, 104, 108, 108, 118, 118, 121, 121, 128, 128, 146, 146, 154, 154, 160, 160, 161, 161, 172, 172, 183, 183, 186, 186, 192, 192, 194, 194, 204, 204, 208, 208, 214, 214, 223, 223, 227, 227, 248, 248, 256, 256, 262, 262, 283, 283, 296, 296, 315, 315, 602, 602, 603, 603, 619, 619, 619, 619, 626, 626, 626, 626, 638, 638, 639, 639, 1051, 1051, 1051, 1051, 1053, 1053, 1054, 1054, 1687, 1687, 1687, 1687, 1704, 1704, 1706, 1706], "q = (1/2, 0, 1/2)": [57, 57, 59, 59, 64, 64, 67, 67, 68, 68, 74, 74, 75, 75, 79, 79, 84, 84, 84, 84, 93, 93, 93, 93, 101, 101, 104, 104, 107, 107, 117, 117, 124, 124, 126, 126, 145, 145, 155, 155, 157, 157, 161, 161, 176, 176, 179, 179, 188, 188, 188, 188, 198, 198, 203, 203, 213, 213, 217, 217, 218, 218, 226, 226, 249, 249, 254, 254, 268, 268, 272, 272, 306, 306, 310, 310, 602, 602, 603, 603, 619, 619, 619, 619, 626, 626, 626, 626, 638, 638, 639, 639, 1051, 1051, 1051, 1051, 1053, 1053, 1054, 1054, 1687, 1687, 1687, 1687, 1704, 1704, 1706, 1706], "q = (1/2, 1/2, 0)": [58, 58, 58, 58, 66, 66, 68, 68, 73, 73, 73, 73, 78, 78, 80, 80, 83, 83, 84, 84, 87, 87, 91, 91, 103, 103, 104, 104, 110, 110, 119, 119, 122, 122, 129, 129, 151, 151, 154, 154, 160, 160, 163, 163, 169, 169, 170, 170, 184, 184, 192, 192, 199, 199, 201, 201, 208, 208, 213, 213, 224, 224, 224, 224, 250, 250, 254, 254, 263, 263, 284, 284, 298, 298, 315, 315, 602, 602, 603, 603, 619, 619, 619, 619, 626, 626, 626, 626, 638, 638, 638, 638, 1051, 1051, 1051, 1051, 1054, 1054, 1054, 1054, 1686, 1686, 1686, 1686, 1706, 1706, 1706, 1706], "q = (1/2, 1/2, 1/2)": [58, 58, 58, 58, 66, 66, 66, 66, 74, 74, 74, 74, 77, 77, 77, 77, 84, 84, 84, 84, 90, 90, 90, 90, 103, 103, 103, 103, 113, 113, 113, 113, 126, 126, 126, 126, 151, 151, 151, 151, 162, 162, 162, 162, 170, 170, 170, 170, 190, 190, 190, 190, 197, 197, 197, 197, 212, 212, 212, 212, 224, 224, 224, 224, 252, 252, 252, 252, 271, 271, 271, 271, 309, 309, 309, 309, 602, 602, 602, 602, 619, 619, 619, 619, 626, 626, 626, 626, 638, 638, 638, 638, 1051, 1051, 1051, 1051, 1054, 1054, 1054, 1054, 1686, 1686, 1686, 1686, 1706, 1706, 1706, 1706]}, "dispersion_cm-1": {"(ζ, 0, 0)": {"ζ = 0": [0, 0, 0, 30, 37, 44, 45, 49, 51, 52, 55, 62, 65, 65, 67, 70, 71, "…", 1699, 1712, 1713, 1731, 1742], "ζ = 1/4*": [40, 43, 51, 52, 52, 57, 60, 60, 64, 69, 69, 69, 74, 74, 79, "…", 1700, 1702, 1707, 1720, 1722], "ζ = 1/2": [56, 56, 61, 61, 65, 65, 68, 68, 71, 71, 74, 74, 75, 75, 77, 77, 82, 82, 87, 87, 89, 89, 94, 94, 102, 102, 104, 104, 108, 108, "…", 1054, 1054, 1687, 1687, 1687, 1687, 1704, 1704, 1706, 1706]}, "(0, ζ, 0)": {"ζ = 0": [0, 0, 0, 30, 37, 44, 45, 47, 51, 52, 55, 62, 64, 65, 67, 70, 72, "…", 1698, 1712, 1731, 1742, 1749], "ζ = 1/4*": [14, 17, 33, 37, 38, 42, 44, 48, 52, 53, 55, 59, 64, 65, 68, "…", 1699, 1713, 1728, 1744, 1749], "ζ = 1/2": [27, 27, 32, 32, 48, 48, 49, 49, 52, 52, 57, 57, 64, 64, 69, 69, 72, 72, 73, 73, 77, 77, 83, 83, 90, 90, 97, 97, 104, 104, "…", 1056, 1056, 1691, 1691, 1698, 1698, 1720, 1720, 1747, 1747]}, "(0, 0, ζ)": {"ζ = 0": [0, 0, 0, 31, 37, 44, 45, 47, 52, 52, 55, 62, 64, 65, 67, 71, 72, "…", 1698, 1699, 1712, 1733, 1742], "ζ = 1/4*": [10, 15, 24, 27, 36, 40, 44, 51, 52, 53, 56, 62, 64, 68, 68, "…", 1697, 1701, 1710, 1734, 1741], "ζ = 1/2": [19, 19, 29, 29, 37, 37, 50, 50, 53, 53, 58, 58, 62, 62, 67, 67, 71, 71, 75, 75, 78, 78, 83, 83, 87, 87, 99, 99, 104, 104, "…", 1056, 1056, 1682, 1682, 1696, 1696, 1706, 1706, 1738, 1738]}}, "density_of_states": {"bin_width_cm-1": 100, "percent_of_modes": [25, 26, 16, 4, 0, 0, 15, 0, 0, 0, 7, 0, 0, 0, 0, 0, 4, 4]}, "mean_frequency_cm-1": 404, "mean_frequency_by_element_cm-1": {"Ba": 92, "B": 783, "N": 448}, "debye_temperature_of_the_mean_frequency_K": 775, "widest_gap_cm-1": 624, "branch_groups": [{"branches": 76, "range_cm-1": [0, 349], "kinetic_energy_percent": {"Ba": 47, "N": 45}}, {"branches": 4, "range_cm-1": [601, 604], "kinetic_energy_percent": {"B": 76, "N": 23}}, {"branches": 8, "range_cm-1": [619, 626], "kinetic_energy_percent": {"B": 78, "N": 22}}, {"branches": 4, "range_cm-1": [636, 640], "kinetic_energy_percent": {"B": 80, "N": 20}}, {"branches": 8, "range_cm-1": [1050, 1057], "kinetic_energy_percent": {"N": 99}}, {"branches": 8, "range_cm-1": [1681, 1749], "kinetic_energy_percent": {"B": 72, "N": 28}}], "zero_point_energy_meV_per_atom": 75.1, "vibrational_free_energy_meV_per_atom": {"50 K": 74, "100 K": 71, "200 K": 55, "298 K": 31, "600 K": -77, "1000 K": -274}, "vibrational_entropy_J_per_K_mol_atoms": {"50 K": 3.6, "100 K": 9.9, "200 K": 19.8, "298 K": 26.8, "600 K": 41.2, "1000 K": 52.9}, "isochoric_heat_capacity_J_per_K_mol_atoms": {"50 K": 6.3, "100 K": 11.9, "200 K": 16.5, "298 K": 18.8, "600 K": 22.0, "1000 K": 23.6}, "isochoric_specific_heat_at_298_K_J_per_g_K": 0.345, "mean_on_site_force_constant_N_per_m": {"Ba": 87, "B": 579, "N": 314}, "rms_displacement_along_one_axis_at_298_K_Å": {"Ba": 0.103, "B": 0.1, "N": 0.123}, "rms_displacement_along_one_axis_at_0_K_Å": {"Ba": 0.04, "B": 0.061, "N": 0.071}, "rms_displacement_by_axis_at_298_K_Å": {"Ba": {"a": 0.101, "b": 0.108, "c": 0.101}, "B": {"a": 0.1, "b": 0.103, "c": 0.098}, "N": {"a": 0.125, "b": 0.11, "c": 0.132}}}, "structure": {"cell": {"a": 4.261, "b": 11.063, "c": 14.795}, "sites": [["Ba", "4a", 0.0982, 0.1878, 0.386], ["Ba", "4a", 0.1488, 0.4628, 0.8296], ["Ba", "4a", 0.2263, 0.345, 0.093], ["B", "4a", 0.0952, 0.0002, 0.0209], ["B", "4a", 0.234, 0.1421, 0.7614], ["N", "4a", 0.0678, 0.3995, 0.4954], ["N", "4a", 0.0912, 0.2466, 0.7422], ["N", "4a", 0.148, 0.9662, 0.2839], ["N", "4a", 0.2142, 0.1112, 0.0367]], "relaxed_in": "r²SCAN", "starting_structure": "a measured one from the Crystallography Open Database"}, "ground_state": {"method": "r²SCAN", "program": "dft", "energy_above_hull_meV_per_atom": 0, "magnetic_order": "none"}, "notes_on_the_results": {"notes": ["For the interpolation, each force constant, apart from the dipoles' part, which is summed by Ewald's method, is shared among its pair's periodic images, with weights that fall as the seventh power of their distance, and the shares are then adjusted to meet Born and Huang's conditions of rotational invariance and zero stress. That leaves the modes at the superlattice's own wavevectors as they were calculated.", "The zone's boundary is listed only where a wave doubles the cell. The softest mode there has 85% of its kinetic energy on Ba and 11% on N, and moves the atoms mostly along b.", "The dispersion's lines are in the reciprocal axes of the conventional cell, and run from Γ up to the wave that doubles the primitive cell. A point with * is interpolated, which is least sure for the lowest branches, and can make a real mode imaginary, or an imaginary one real. At ζ = 0 the longitudinal modes have their shift for that direction. On a superlattice under 10 Å across, a low mode with * can be off by half or more, as one was in our test of HfVGe. Only the lowest and the highest modes are listed, and … stands for the rest."]}, "run_times": {"this_property": ["r²SCAN single point (36 atoms, 32 k-points): 60 s on 4 vCPUs (AMD EPYC).", "r²SCAN single point, 245 runs: from 12 s (36 atoms, 32 k-points) to 95 s (72 atoms, 16 k-points) on 16 vCPUs, summing to 2.2 h.", "r²SCAN DFPT permittivity and Born charges with their ground state (36 atoms, 12 k-points, further k-points of its own for the field's response): 38 s on 16 vCPUs (AMD EPYC).", "phonopy, phonon spectrum and thermal properties from given force constants (36 atoms): 6 s on 4 vCPUs (AMD EPYC).", "phonopy, phonon spectrum and thermal properties from given force constants (36 atoms): 1.7 min on 1 vCPU (Intel Xeon).", "phonopy, phonon density of states from given force constants (36 atoms): 16 s on 1 vCPU (Intel Xeon).", "phonopy, phonon dispersion from given force constants (36 atoms): 3 s on 1 vCPU (Intel Xeon).", "Together these used 35 vCPU-hours."]}}